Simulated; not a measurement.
{"formula": "K2Dy2NpSe6", "space_group": "C2/m", "property": "effective masses", "method": {"name": "r²SCAN+rVV10 without spin–orbit coupling or phonons, as the bare bands' conductivity masses, averaged over each edge's carriers at 300 K", "program": "Our DFT code and BoltzTraP2 26.3.1 (and our DFT code for the ground state's spin–orbit coupling)"}, "notes": ["A carrier's mass is the harmonic mean over directions.", "The distance to the next band is the least at one k-point, among the states within 0.1 eV of the edge.", "Real 4f levels, which are left out, can lie within the gap, and then take the place of a band edge.", "The moments are held in their order, which a real crystal may have lost at 300 K. Another order, even of nearly the same energy, can halve or double a heavy mass.", "Values are capped at 50 mₑ. A heavier mass is only rough, and the interpolation's noise can make it far too light.", "In reality an actinide's 5f bands are much changed by spin–orbit coupling and by correlation, which are left out, so the figures for any edge that is made of them are only a rough guide.", "The remaining notes are on the crystal's structure and ground state.", "Dy is calculated as trivalent, with its 4f electrons held in the core, so their moment and levels are left out. Its PAW file is pslibrary's, regenerated with an added f projector that was set by agreement with VASP.", "A partly filled 5f shell has several states in r²SCAN, and a calculation can end in one that is up to 0.1 eV per atom above the lowest, with another gap and another ranking of the magnetic orders.", "The ground state's moments on neptunium are the spins alone, without the orbital moments that spin–orbit coupling brings. The real moments on neptunium, and their order, may be quite different, or they may vanish.", "r²SCAN puts the filled 5f levels of neptunium too high and the empty ones too low, so the real gap may be much wider than r²SCAN's.", "With spin–orbit coupling a gap in r²SCAN+rVV10 is usually too narrow, so it needn't be nearer the real one than the gap without.", "r²SCAN+rVV10 can choose the wrong magnetic order, or give one to a crystal that really has none."], "caution": "Some of these results are doubtful; see the notes after them.", "structure": {"cell": {"a": 7.157, "b": 12.386, "c": 8.037, "beta": 107.44}, "sites": [["K", "4g", 0, 0.1683, 0], ["Dy", "4h", 0, 0.3334, 0.5], ["Np", "2c", 0, 0, 0.5], ["Se", "4i", 0.2613, 0, 0.2962], ["Se", "8j", 0.2338, 0.1651, 0.7041]], "relaxed_in": "r²SCAN+rVV10", "starting_structure": "a calculated one from the Alexandria database"}, "values": {"electron_mass_mₑ": 4.7, "electron_masses_by_direction_mₑ": {"along b": 2.2, "along a": 5.5, "normal to the ab plane": "over 50"}, "electron_density_of_states_mass_mₑ": 6.4, "effective_density_of_conduction_states_at_300_K_per_cm3": 4e+20, "distance_to_the_next_conduction_band_of_its_spin_eV": 0.0, "hole_mass_mₑ": 6.1, "hole_masses_by_direction_mₑ": {"along a": 2.7, "along b": 8.5, "normal to the ab plane": "over 50"}, "hole_density_of_states_mass_mₑ": 8.9, "effective_density_of_valence_states_at_300_K_per_cm3": 6.7e+20, "distance_to_the_next_valence_band_of_its_spin_eV": 0.01}, "ground_state": {"method": "r²SCAN+rVV10", "program": "Our DFT code, and our DFT code for spin–orbit coupling", "energy_above_hull_meV_per_atom": 22, "magnetic_order_without_4f_moments": "antiferromagnetic"}, "notes_on_the_results": {"notes": ["Electrons: 2.21 mₑ along b, 5.53 along a and 140 normal to the ab plane, with a harmonic mean of 4.69. Their density-of-states mass, with all bands and valleys, is 6.36 mₑ. At the edge's own wavevector, the next band of its spin lies 0.05 eV higher. Among the states within 0.1 eV of the edge, that vertical distance falls to zero.", "Holes: 2.72 mₑ along a, 8.54 along b and 140 normal to the ab plane, with a harmonic mean of 6.11. Their density-of-states mass, with all bands and valleys, is 8.90 mₑ. At the edge's own wavevector, the next band of its spin lies 0.06 eV lower. Among the states within 0.1 eV of the edge, that vertical distance falls to about 0.01 eV.", "HSE06 puts a band edge in another valley, so the masses may differ from these.", "The magnetic cell is twice as large as the crystal's primitive cell. That folds the bands, so the next band can be the same one, brought from another wavevector.", "The remaining notes are on the crystal's structure and ground state.", "The spins lie 7.2 Å or more apart and hardly couple, so they would be paramagnetic at all but the lowest temperatures.", "The earlier builds can't add it with PAW files that hold 4f electrons in the core. The runs started from the ground state's moments, but not from its filling of the f orbitals, and may have ended in another. The two runs' gaps are 1.36 eV with the coupling and 1.54 eV without it, and the gap that is given adds that change to the ground state's own. The run with the coupling was started afresh, and also from the state without it. The starts ended within 0.1 meV per atom of each other, and the first is given."], "on_the_method": {"known_error": "We have no test on magnets or on bands as narrow as its electrons' and holes', whose masses depend strongly on the functional, and whose real carriers often hop as small polarons."}}, "run_times": {"this_property": ["Our DFT code, r²SCAN+rVV10 single point with band energies, 6 runs (22 atoms, 64 k-points, spin-polarised): from 3.3 min (bands at 32 k-points) to 10 min (bands at 320 k-points) on 16 vCPUs (Intel Xeon), summing to 39 min.", "BoltzTraP2, band interpolation and Boltzmann transport (22 atoms, 22 bands, 471 irreducible k-points): 9 s on 4 vCPUs (AMD EPYC).", "Together these used 10 vCPU-hours."]}}